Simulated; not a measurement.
{"formula": "Mg3FeO4", "space_group": "C2/m", "property": "electric field gradients and quadrupole couplings", "method": {"name": "r²SCAN+U (U = 2.5 eV on Fe)", "program": "dft", "known_error": "In our tests on 74 crystals, none a known magnet or with a U, 83 quadrupole couplings lay typically 10% from the measured ones, but small ones can be far off, and in four salts with nearly degenerate d orbitals Fe's Mössbauer splittings were mostly 1.6 to 3 times too large."}, "notes": ["The gradients are for atoms at rest. Vzz is the tensor's principal value of largest size. A coupling is the size of eQVzz/h, for the isotope's tabulated quadrupole moment Q (Stone, IAEA, INDC(NDS)-0833, 2021). A site's number counts its element's sites in the structure's order.", "The gradients are those of the magnetic state, whose order, uneven filling of the orbitals or slight distortion can give a site a gradient or an asymmetry that the structure's symmetry forbids. Where it makes a site's atoms differ, the largest is given. An NQR line leaves out the hyperfine field of that order, which would split it.", "The remaining notes are on the crystal's structure and ground state.", "In our tests on oxides, the gap in r²SCAN with a U missed measured ones by 0.5 eV on average, and was about as often too wide as too narrow.", "r²SCAN+U can choose the wrong magnetic order, or give one to a crystal that really has none.", "With a U, an order of the d orbitals can distort a crystal far more than it really does."], "caution": "The crystal's structure or ground state is in some doubt; see the notes after the results.", "structure": {"cell": {"a": 5.986, "b": 8.556, "c": 2.986, "beta": 91.38}, "sites": [["Mg", "2a", 0, 0, 0], ["Mg", "4f", 0.25, 0.25, 0.5], ["Fe", "2b", 0, 0.5, 0], ["O", "4g", 0, 0.2435, 0], ["O", "4i", 0.2446, 0, 0.518]], "relaxed_in": "r²SCAN+U (U = 2.5 eV on Fe)", "starting_structure": "a calculated one from the Alexandria database"}, "values": {"sites": {"Mg1": {"Vzz_1e21_V_per_m2": 0.45, "asymmetry": 0.17, "Vzz_axis": "towards a neighbouring O", "isotope": "25Mg", "quadrupole_coupling_size_MHz": 2.16, "highest_NQR_line_MHz": 0.643}, "Mg2": {"Vzz_1e21_V_per_m2": -0.67, "asymmetry": 0.67, "Vzz_axis": "towards a neighbouring O", "isotope": "25Mg", "quadrupole_coupling_size_MHz": 3.23, "highest_NQR_line_MHz": 0.903}, "Fe": {"Vzz_1e21_V_per_m2": 16.0, "asymmetry": 0.06}, "O1": {"Vzz_1e21_V_per_m2": 1.07, "asymmetry": 0.5, "isotope": "17O", "quadrupole_coupling_size_MHz": 0.662, "highest_NQR_line_MHz": 0.19}, "O2": {"Vzz_1e21_V_per_m2": -1.35, "asymmetry": 0.52, "isotope": "17O", "quadrupole_coupling_size_MHz": 0.838, "highest_NQR_line_MHz": 0.24}}}, "ground_state": {"method": "r²SCAN+U", "program": "dft", "energy_above_hull_meV_per_atom": 13, "magnetic_order": "antiferromagnetic"}, "notes_on_the_results": {"notes": ["The remaining notes are on the crystal's structure and ground state.", "The crystal's relaxation began in space group Cmmm with 8 atoms in the primitive cell, and didn't keep that symmetry.", "The lowest calculated mixture of competing phases rests on the fitted energy of Fe, with which that metal's compounds are usually off by 0.1 eV for each of its atoms, and seldom by over 0.3. Alloys and other metal-rich compounds of Fe are left out in r²SCAN+U, and one of them might lower the mixture.", "The electrons with a U may settle in several states, and this is the lowest that a search found in this cell."]}, "run_times": {"this_property": ["r²SCAN+U single point with electric field gradients (16 atoms, 294 k-points, spin-polarised): 21 s on 16 vCPUs (AMD EPYC)."]}}